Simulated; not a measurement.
{"formula": "MnPd3Au2", "space_group": "Cmmm", "property": "orbital make-up of the electronic states", "method": {"name": "r²SCAN, with Löwdin's projections of the states", "program": "our DFT code", "known_error": "In our tests on 61 crystals, our DFT code and VASP agreed within 0.05 eV on a centre and 1 point on a share nine times in ten, but another choice of orbitals often changes a share by 10 to 60% of itself, and typically moves a centre by 0.1 eV, or by 0.3 for an early metal's d and 0.7 for a metal's p."}, "notes": ["Our DFT code projects the states on free atoms' orbitals, made orthogonal by Löwdin's method, and our own script averages over energy, so counts and shares are approximate.", "A shell's centre is the mean energy of the middle 80% of its filled states, over all its element's atoms, and its marks are the means around their 10% and 90% points. Its count includes its share of the bonds, so a formally empty shell has one too.", "Energies are from the Fermi level, and states are counted down to −12 eV. A shell may have gaps between its marks, so its centre is a mean and needn't be a level. Weight in a distant band can pull a mark far out, and the centre too.", "Densities of states are of both spins, and are converged to about 5%, except beside narrow peaks and in dips. Those at the Fermi level are averaged over about 0.1 eV, so beside a steep edge they take in its tail.", "These states are calculated without spin–orbit coupling, which would split Au 5d.", "The remaining notes are on the crystal's structure and ground state.", "r²SCAN can give a metal moments that are too large, or that the real one lacks, and can choose the wrong order."], "caution": "Some of these results are doubtful; see the notes after them.", "values": {"filled_shells": {"Mn 3d": {"electrons_per_atom": 5.4, "centre_eV": -3.07, "lower_mark_eV": -4.7, "upper_mark_eV": -1.2}, "Pd 4d": {"electrons_per_atom": 9.4, "centre_eV": -2.4, "lower_mark_eV": -4.9, "upper_mark_eV": -0.8}, "Au 5d": {"electrons_per_atom": 9.7, "centre_eV": -4.12, "lower_mark_eV": -5.7, "upper_mark_eV": -1.5}}, "states_at_the_fermi_level_per_eV_per_atom": 0.26, "mean_states_per_eV_per_atom_in_ranges_from_the_fermi_level": {"−1.5 to 0 eV": 1.28, "−0.3 to 0 eV": 0.4, "0 to 0.3 eV": 0.22, "0 to 1.5 eV": 0.3}, "shares_at_the_fermi_level_percent": {"Pd 4d": 34, "Au 5d": 15, "Mn 3d": 6, "the rest": 45}, "states_at_the_fermi_level_per_eV_per_atom_of_its_element": {"Mn 3d": 0.099, "Pd 4d": 0.17, "Au 5d": 0.12}}, "structure": {"cell": {"a": 4.094, "b": 12.265, "c": 7.521}, "sites": [["Mn", "4i", 0, 0.1631, 0], ["Pd", "4k", 0, 0, 0.2455], ["Pd", "8n", 0, 0.3298, 0.2346], ["Au", "2b", 0.5, 0, 0], ["Au", "2c", 0.5, 0, 0.5], ["Au", "4j", 0, 0.168, 0.5]], "relaxed_in": "r²SCAN", "starting_structure": "a calculated one from the Alexandria database"}, "ground_state": {"method": "r²SCAN", "program": "our DFT code", "energy_above_hull_meV_per_atom": 18, "magnetic_order": "antiferromagnetic"}, "notes_on_the_results": {"notes": ["Within 1.5 eV of the Fermi level the density of states, per eV and atom and averaged over about 0.1 eV, is highest (2.14) at the lower end of that range. Within 1.5 eV of the Fermi level it is lowest (0.22) at +0.15 eV.", "The rest of the states lies in shells that aren't named, such as most elements' outer s, or in no orbital, as between the atoms. At the Fermi level it is so large that the named shells are a poor description. Most metals' empty p shells aren't projected on, so their neighbours' counts and shares take in part of that weight.", "The remaining notes are on the crystal's structure and ground state.", "The crystal lies 18 meV per atom above another structure of this formula, one built by analogy with a form of TiPd₃Au₂, in space group Cmmm too but with its atoms arranged differently."]}, "run_times": {"this_property": ["Our DFT code, r²SCAN single point with density of states (24 atoms, 9×9×9 k-mesh, 17×17×17 k-mesh for the density of states, spin-polarised): 35 min on 16 vCPUs (Intel Xeon)."]}}